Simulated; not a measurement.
{"formula": "KAsBrF3", "space_group": "P-1", "property": "band gap", "method": {"name": "HSE06, without phonons or spin–orbit coupling, but for the values that name the coupling", "program": "dft"}, "notes": ["Coordinates of k are in the reciprocal axes of the conventional cell."], "structure": {"cell": {"a": 4.582, "b": 7.473, "c": 8.328, "alpha": 111.59, "beta": 99.81, "gamma": 105.77}, "sites": [["K", "2i", 0.025, 0.3379, 0.1757], ["As", "2i", 0.3247, 0.1632, 0.7186], ["Br", "2i", 0.4438, 0.7702, 0.5845], ["F", "2i", 0.2656, 0.1299, 0.9148], ["F", "2i", 0.2609, 0.7382, 0.1764], ["F", "2i", 0.3433, 0.425, 0.8115]], "relaxed_in": "r²SCAN", "starting_structure": "a calculated one from the Open Quantum Materials Database"}, "values": {"band_gap_eV": 5.11, "gap_type": "indirect", "valence_top_at": "zone-boundary point k = (0, 0, 0.5)", "conduction_bottom_at": "zone-boundary point k = (0, 0.5, −0.5)", "least_direct_gap_eV": 5.2, "least_direct_gap_at": "zone-boundary point k = (0, 0.5, −0.5)", "band_gap_with_spin_orbit_eV": 5.04}, "ground_state": {"method": "r²SCAN", "program": "dft", "energy_above_hull_meV_per_atom": 0, "band_gap_eV": 4.45, "magnetic_order": "none"}, "notes_on_the_results": {"notes": ["The gap with spin–orbit coupling is HSE06's, less the 0.07 eV that the coupling takes from the gap in r²SCAN on this structure."], "on_the_method": {"known_error": "In our tests on ten ionic halides to which it gave 4 to 6 eV, HSE06 was 1.1 to 2.6 eV narrower than the measured band gap."}}, "run_times": {"this_property": ["HSE06 single point with band energies (12 atoms, 36 k-points, bands at 8 k-points): 21 s on 16 vCPUs (Intel Xeon).", "r²SCAN+SOC single point with band energies (12 atoms, 45 k-points, with a search for the band edges over many further k-points): 12 s on 16 vCPUs (Intel Xeon).", "Together these used 8.8 vCPU-minutes.", "Of these, the runs added for a study of the band edges with spin–orbit coupling (methods run: r²SCAN+SOC) used 3.2 vCPU-minutes.", "A calculation may also rest on runs that weren't added for it."]}}